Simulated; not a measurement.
{"formula": "SrCa2N2", "space_group": "P-3m1", "property": "Seebeck coefficient against doping and temperature", "of": {"carriers": "electrons"}, "method": {"name": "Boltzmann equation at a constant relaxation time, on HSE06's bands with spin–orbit coupling, as our own script fitted them to its levels and r²SCAN's", "program": "The DFT code and BoltzTraP2 26.3.1", "known_error": "In our only tests with gaps over 1 eV in r²SCAN, on three oxides and TiCoSb, whose gaps reach 2.2 eV, it fell short of all 14 measured coefficients, typically by a third."}, "notes": ["BoltzTraP2 interpolated the bands from 163 k-points that symmetry leaves distinct, and misses further points near the edges by about 2 meV.", "Each mass is that of one parabolic band with as many electrons and the same conductivity or Seebeck coefficient.", "The values without an axis are for grains of all orientations side by side.", "While one sign of carrier conducts, the coefficient depends on how the relaxation time changes with energy, and not on its length. The second set of values has scattering in proportion to the density of states, which in doped crystals missed measurements by more, nearly always falling short, and sometimes had the wrong sign.", "Doping only moves the Fermi level in the static crystal's bands, which is crude at 10²¹ per cm³. Phonon drag and polarons are left out, and whether the crystal can be so doped or so heated isn't calculated.", "The remaining notes are on the crystal's structure and ground state.", "The gap in r²SCAN is typically 20 to 30% too narrow, by our tests."], "values": {"net_doping_per_cm3": [1e+18, 1e+19, 1e+20, 1e+21], "seebeck_coefficient_microvolt_per_K": {"300 K": [-325, -145, -49, -61], "600 K": [-427, -238, -123, -105], "900 K": [-536, -345, -205, -138]}, "seebeck_coefficient_with_scattering_by_density_of_states_microvolt_per_K": {"300 K": [-276, -106, -1, 38], "600 K": [-365, -177, -25, 79], "900 K": [-433, -240, -70, 56]}, "seebeck_coefficient_by_axis_microvolt_per_K": {"a": {"300 K": [-324, -144, -48, -61], "600 K": [-426, -238, -122, -106], "900 K": [-535, -344, -204, -141]}, "c": {"300 K": [-325, -145, -50, -62], "600 K": [-427, -239, -126, -104], "900 K": [-537, -347, -206, -135]}}, "conductivity_over_relaxation_time_1e18_per_ohm_m_s": {"300 K": [0.1, 1.0, 8.9, 38], "600 K": [0.095, 0.93, 7.4, 35], "900 K": [0.073, 0.71, 5.7, 32]}, "conductivity_over_relaxation_time_by_axis_1e18_per_ohm_m_s": {"a": {"300 K": [0.096, 0.94, 8.3, 34], "600 K": [0.089, 0.87, 6.8, 32], "900 K": [0.068, 0.66, 5.3, 30]}, "c": {"300 K": [0.12, 1.1, 10, 45], "600 K": [0.11, 1.1, 8.5, 41], "900 K": [0.083, 0.81, 6.6, 38]}}, "fermi_level_above_the_conduction_band_bottom_eV": {"300 K": [-0.03, 0.05, 0.26, 0.44], "600 K": [-0.12, 0.01, 0.21, 0.42], "900 K": [-0.26, -0.07, 0.14, 0.38]}, "conductivity_mass_in_electron_masses": {"300 K": [0.27, 0.28, 0.32, 0.75], "600 K": [0.3, 0.3, 0.38, 0.8], "900 K": [0.39, 0.4, 0.49, 0.87]}, "seebeck_mass_in_electron_masses": {"300 K": [0.27, 0.27, 0.36, 2.1], "600 K": [0.3, 0.31, 0.5, 1.9], "900 K": [0.46, 0.49, 0.72, 1.8]}, "highest_power_factor_over_relaxation_time_1e10_W_per_m_K2_s": {"300 K": 14, "600 K": 39, "900 K": 62}, "doping_at_that_power_factor_per_cm3": {"300 K": 1e+21, "600 K": 1e+21, "900 K": 1e+21}, "seebeck_coefficient_at_that_power_factor_microvolt_per_K": {"300 K": -61, "600 K": -105, "900 K": -138}, "with_a_coefficient_of_at_least_100_microvolt_per_K": {"highest_power_factor_over_relaxation_time_1e10_W_per_m_K2_s": {"300 K": 2.1}, "doping_at_that_power_factor_per_cm3": {"300 K": 1e+19}, "seebeck_coefficient_at_that_power_factor_microvolt_per_K": {"300 K": -132}}, "gap_of_these_bands_eV": 2.61}, "structure": {"cell": {"a": 3.973, "c": 6.75}, "sites": [["Sr", "1a", 0, 0, 0], ["Ca", "2d", "1/3", "2/3", 0.3515], ["N", "2d", "1/3", "2/3", 0.7442]], "relaxed_in": "r²SCAN", "starting_structure": "a calculated one from the Alexandria database"}, "ground_state": {"method": "r²SCAN", "program": "dft", "energy_above_hull_meV_per_atom": 37, "magnetic_order": "none"}, "notes_on_the_results": {"notes": ["The bands are r²SCAN's, corrected by a fit to HSE06's own levels at 60 k-points. Near the edges the fit misses a point that is left out of it by about 5 meV, on average.", "The bands have a gap of 2.61 eV, against a gap of 2.12 eV in r²SCAN with spin–orbit coupling.", "Within 0.3 eV of their bottom, the conduction bands have minima at Γ (one valley).", "The highest power factor is sought among the dopings of 10¹⁷ to 10²¹ per cm³ that give the coefficient the carriers' own sign, and leave the Fermi level within 0.5 eV of the gap. At 300, 600 and 900 K it is still rising at one of those limits. At 300 K its coefficient is under 100 μV/K in size, so the carriers' own conduction of heat would leave a poor thermoelectric."]}, "run_times": {"this_property": ["r²SCAN+SOC single point with band energies, 4 runs (5 atoms, 144 k-points): from 12 s (bands at 18 k-points) to 21 s (bands at 54 k-points) on 4 vCPUs (Intel Xeon), summing to 59 s.", "r²SCAN+SOC single point with band energies (5 atoms, 144 k-points, bands at 139 k-points): 13 s on 16 vCPUs (Intel Xeon).", "Gaussian-process model of a hybrid's correction to the bands, 3 runs: 1 s each on 4 vCPUs (Intel Xeon), summing to 3 s.", "HSE06+SOC single point with band energies, 2 runs (5 atoms, 75 k-points, light settings): 54 s (bands at 28 k-points) and 69 s (bands at 20 k-points) on 16 vCPUs (Intel Xeon).", "BoltzTraP2, band interpolation and Boltzmann transport (5 atoms, 8 bands, 163 irreducible k-points): 7 s on 4 vCPUs (Intel Xeon).", "BoltzTraP2, band interpolation and search for valleys (5 atoms, 8 bands, 163 irreducible k-points): 3 s on 4 vCPUs (Intel Xeon).", "Together these used 41 vCPU-minutes."]}}